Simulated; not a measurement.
{"formula": "Ca2MgSb2", "space_group": "Cmc2_1", "property": "dielectric response", "method": {"name": "r²SCAN perturbation theory for the field, and r²SCAN+rVV10 finite displacements for the vibrations, at 0 K", "program": "dft", "known_error": "In our tests against measurements, in r²SCAN, electronic permittivities of main-group and closed-shell compounds were typically 4% too high (65 crystals), and static ones under 20 were 4% off (85, mostly measured at room temperature)."}, "notes": ["In our tests on crystals that have gaps under 1.5 eV and no Pb or Bi, the electronic permittivity was up to 40% off.", "The indices and the reflectance, at normal incidence, hold well below the gap and above the vibrations, and the polarisability is by Clausius and Mossotti's relation. A single permittivity is a mean over directions, and the single index and the reflectance follow from the mean electronic permittivity. The principal indices are listed lowest first, and the birefringence is their spread.", "Tensors have x along a and y in the plane of a and b, and a Born tensor is that of the atom at its site's listed position, with a row for each direction of the field. An element's sites are numbered in the structure's order.", "The listed frequencies are harmonic, at Γ and transverse, with each degenerate set given once. Stability away from Γ wasn't calculated.", "The static permittivity is for a cell that keeps its shape, so it leaves out any part from a piezoelectric strain.", "The values leave out spin–orbit coupling.", "The remaining notes are on the crystal's structure and ground state.", "Without spin–orbit coupling, a narrow gap in r²SCAN+rVV10 of a compound of Sb, Te, Hg or Tl can be too wide as well as too narrow.", "With spin–orbit coupling a gap in r²SCAN+rVV10 is usually too narrow, so it needn't be nearer the real one than the gap without."], "caution": "Some of these results are doubtful; see the notes after them.", "values": {"static_permittivity": 16.8, "electronic_permittivity": 9.24, "ionic_permittivity": 7.52, "refractive_index": 3.04, "principal_refractive_indices": [3.008, 3.05, 3.061], "birefringence": 0.052, "reflectance_below_the_gap": 0.255, "electronic_polarisability_Å3_per_formula_unit": 25.9, "static_permittivity_tensor": [[15.1, 0, 0], [0, 16.1, 0], [0, 0, 19.0]], "electronic_permittivity_tensor": [[9.3, 0, 0], [0, 9.37, 0], [0, 0, 9.05]], "born_charges_e": [{"site": "Ca1", "mean": 2.05, "tensor": [[2.39, 0, 0], [0, 1.63, -0.21], [0, -0.11, 2.11]]}, {"site": "Ca2", "mean": 2.49, "tensor": [[2.47, 0, 0], [0, 2.94, -0.19], [0, -0.32, 2.05]]}, {"site": "Mg", "mean": 1.65, "tensor": [[1.82, 0, 0], [0, 1.5, -0.13], [0, 0.09, 1.61]]}, {"site": "Sb1", "mean": -3.08, "tensor": [[-3.21, 0, 0], [0, -3.28, -0.18], [0, -0.02, -2.75]]}, {"site": "Sb2", "mean": -3.1, "tensor": [[-3.47, 0, 0], [0, -2.8, 0.39], [0, 0.18, -3.02]]}], "infrared_active_frequencies_cm-1": [68, 69, 80, 90, 97, 100, 110, 116, 125, 145, 149, 158, 167, 175, 175, 180, 188, 195, 246, 259, 267, 277], "permittivity_that_each_adds": [0.21, 0.06, 0.94, 0.81, 0.06, 0.02, 0.03, 0.08, 0.05, 0.25, 0.53, 1.92, 0.3, 0.1, 0.01, 1.42, 0.32, 0.06, 0.03, 0.08, 0.03, 0.21], "other_optical_frequencies_cm-1": [81, 101, 147, 163, 276], "highest_polar_longitudinal_frequency_cm-1": 290}, "structure": {"cell": {"a": 4.631, "b": 17.309, "c": 7.39}, "sites": [["Ca", "4a", 0, 0.0254, 0], ["Ca", "4a", 0, 0.1987, 0.3209], ["Mg", "4a", 0, 0.4013, 0.1663], ["Sb", "4a", 0, 0.177, 0.767], ["Sb", "4a", 0, 0.4349, 0.7834]], "relaxed_in": "r²SCAN+rVV10", "starting_structure": "a calculated one from the Open Quantum Materials Database"}, "ground_state": {"method": "r²SCAN+rVV10", "program": "dft", "energy_above_hull_meV_per_atom": 0, "magnetic_order": "none"}, "notes_on_the_results": {"notes": ["The least direct gap is only 1.12 eV in r²SCAN+rVV10, whose gaps are usually too narrow, so the electronic permittivity and the figures that grow with it may be too large. In our tests r²SCAN's ε∞ was 7% above measurement in GaAs, but 29% in Cu₂O, whose band edge has d states.", "Of the 7.52 that the ions add to the mean permittivity, 1.92 comes from the vibration at 158 cm⁻¹ (kinetic energy 67% Ca and 28% Sb), 1.42 from that at 180 cm⁻¹ (75% Ca and 24% Sb) and 0.94 from that at 80 cm⁻¹ (78% Sb and 19% Ca). The lowest vibration that adds 0.1 or more is at 68 cm⁻¹ (82% Sb and 13% Ca), and adds 0.21. The polar vibrations' mean frequency, weighted by what each adds and taken over inverse squares, is 121 cm⁻¹.", "The lowest optical vibration's kinetic energy is 82% Sb and 13% Ca, and the highest one's 86% Mg and 10% Sb."]}, "run_times": {"this_property": ["r²SCAN+rVV10 finite-difference Γ-point phonons with their ground state (10 atoms, 120 k-points): 2.1 min on 16 vCPUs (AMD EPYC).", "r²SCAN DFPT permittivity and Born charges with their ground state (10 atoms, 120 k-points, 630-point k-mesh for the density and further k-points of its own for the field's response): 2.0 min on 16 vCPUs (AMD EPYC).", "Together these used 66 vCPU-minutes."]}}